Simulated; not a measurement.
{"formula": "PbOsO4", "space_group": "Cmcm", "property": "relaxed structure and formation energy", "method": {"name": "r²SCAN", "program": "dft", "known_error": "On oxides and halides in our tests, it missed measured formation enthalpies by 0.07 eV per atom and volumes by 1% on average. Its competing phases and elements may have used any of our builds. Put on one zero, their energies agreed within 0.13 meV per atom in nine of ten, but about one magnetic run in fifty ended in another state."}, "notes": ["The hull is built from a list of measured and predicted phases of these elements, in the same method. Most of those were relaxed by a learned potential and then loosely by DFT, which in a few left the potential's cell as it was.", "In our tests the cohesive energies of 22 transition metals missed by 0.4 eV per atom on average, and a compound carries its elements' errors in proportion.", "Without spin–orbit coupling, which lowers free atoms of Tl, Pb, Bi and Po, the cohesive energy is too high.", "The states at the Fermi level are averaged over about 0.1 eV.", "A label such as O1 counts that element's sites, in the structure's order.", "The formation energy is relative to fcc Pb, hcp Os and O₂ molecules."], "caution": "Some of these results are doubtful; see the notes after them.", "structure": {"cell": {"a": 3.813, "b": 14.837, "c": 5.723}, "sites": [["Pb", "4c", 0, 0.318, 0.25], ["Os", "4c", 0, 0.0831, 0.25], ["O", "4a", 0, 0, 0], ["O", "4c", 0, 0.5828, 0.25], ["O", "8f", 0, 0.178, 0.0282]], "relaxed_in": "r²SCAN", "before_relaxation": {"source": "a guess, made by putting other elements into another crystal's structure, and relaxing or resizing it with learned potentials", "space_group": "P2_1/c", "cell": {"a": 7.691, "b": 5.674, "c": 7.599, "beta": 104.3}, "sites": [["Pb", "4e", 0.1337, 0.2449, 0.4084], ["Os", "4e", 0.3337, 0.7491, 0.7087], ["O", "4e", 0.1416, 0.5292, 0.6542], ["O", "4e", 0.1453, 0.5234, 0.1677], ["O", "4e", 0.3301, 0.732, 0.9577], ["O", "4e", 0.4969, 0.0042, 0.2415]]}}, "values": {"formation_energy_eV_per_atom": -1.198, "energy_above_hull_meV_per_atom": 0, "cohesive_energy_eV_per_atom": 4.91, "band_gap_eV": 0.0, "states_at_fermi_level_per_eV_per_atom": 0.42, "unenhanced_sommerfeld_coefficient_mJ_per_K2_per_mol_of_atoms": 1.0, "density_g_per_cm3": 9.47, "volume_Å3_per_atom": 13.49, "magnetic_order": "none", "formation_energy_with_spin_orbit_eV_per_atom": -1.154, "band_gap_with_spin_orbit_eV": 0.0, "states_at_fermi_level_with_spin_orbit_per_eV_per_atom": 0.42, "dimensions_of_bonding": 3, "is_polar": false, "nearest_neighbours_Å": {"Os–O": 1.89, "Pb–O": 2.43}, "neighbours": {"Pb": "6 O (2 at 2.43 and 4 at 2.48 Å)", "Os": "6 O (2 at 1.89, 2 at 1.90 and 2 at 1.91 Å) [OsO₆ octahedron, angles 84 to 99°]", "O1": "2 Os at 1.89 Å (180° apart)", "O2": "2 Os at 1.91 Å (180° apart)", "O3": "1 Os at 1.90 Å and 3 Pb (1 at 2.43 and 2 at 2.48 Å)"}, "shortest_distances_of_other_pairs_Å": {"Pb–Os": 3.49, "Os–Os": 3.78, "Pb–Pb": 3.81}, "lowest_mixture_of_other_formulas": [{"formula": "Pb14Os10O39", "space_group": "Amm2", "share_of_atoms": 0.656, "formation_energy_eV_per_atom": -1.251, "structure_is_by_analogy": true}, {"formula": "OsO4", "space_group": "C2/c", "share_of_atoms": 0.26, "formation_energy_eV_per_atom": -1.023, "structure_is_from": "the Materials Project"}, {"formula": "Pb2OsO5", "space_group": "Immm", "share_of_atoms": 0.083, "formation_energy_eV_per_atom": -1.216, "structure_is_by_analogy": true}], "energy_above_that_mixture_meV_per_atom": -10}, "notes_on_the_results": {"notes": ["DFT reaches this structure both by itself and after a learned potential has taken the relaxation's first steps. No distortion of lower symmetry was looked for, except any that an order of spins or orbitals brings, so the crystal may be unstable against one.", "The values with spin–orbit coupling rest on a further run, with no atom moved. All the others leave it out. In our tests on four compounds of Pb, formation energies lay 0.12 eV per atom below measured enthalpies on average without the coupling, and 0.03 below with it. The coupling's change in the states at the Fermi level is only rough, above all near a band's edge, since its tetrahedra aren't corrected for the bands' curvature.", "The crystal's relaxation began in space group P2_1/c with 24 atoms in the primitive cell, and ended within 0.03 Å of the higher symmetry of space group Cmcm.", "Through its 6 O, Pb shares edges with 6 Pb and 1 Os, and corners with 4 Os. Through its 6 O, Os shares an edge with 1 Pb, and corners with 4 Pb and 4 Os (Os–O–Os 180°).", "Another structure of this formula, one built by analogy with a form of HoOsO₄, in space group P2_1/c, is level with the crystal, and has nearly the same volume.", "Weak moments appear on a coarse mesh of k-points, but not on the finest."]}, "run_times": {"relaxation_and_ground_state": ["The learned potential PET-MAD, first guess at the structure, which DFT may not use (24 atoms): 12 s on 4 vCPUs (AMD EPYC).", "r²SCAN single point, 12 runs: from 13 s (12 atoms, 162 k-points, light settings) to 64 s (12 atoms, 162 k-points, spin-polarised, light settings) on 4 vCPUs (Intel Xeon), summing to 7.0 min.", "r²SCAN single point, 19 runs: from 11 s (24 atoms, 90 k-points, light settings) to 69 s (24 atoms, 90 k-points, spin-polarised, light settings) on 16 vCPUs, summing to 8.1 min.", "r²SCAN relaxation, 12 runs: from 9 s (12 atoms, 240 k-points, 5 steps) to 2.2 min (24 atoms, 280 k-points, spin-polarised, 4 steps) on 16 vCPUs, summing to 9.8 min.", "r²SCAN single point with band energies (12 atoms, 320 k-points, bands at 235 k-points): 8 s on 16 vCPUs (Intel Xeon).", "r²SCAN single point with density of states (12 atoms, 135 k-points, 1,080-point k-mesh for the density of states): 14 s on 16 vCPUs (Intel Xeon).", "r²SCAN+SOC single point with density of states (12 atoms, 135 k-points, 1,080-point k-mesh for the density of states): 48 s on 16 vCPUs (Intel Xeon).", "Together these used 5.6 vCPU-hours."]}}